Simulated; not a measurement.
{"formula": "La2MgZrO6", "space_group": "P2_1/c", "property": "Bader charges", "method": {"name": "r²SCAN, with Bader's analysis of the density", "program": "our DFT code", "known_error": "In our tests on over 100 crystals, our DFT code's and VASP's mean charges of an element differed by 0.01 e in the median, and by about 0.3 e at most, in perchlorates, where our DFT code's match a calculation with all the electrons."}, "notes": ["A Bader charge is not an oxidation state: in a salt it's usually smaller, and in an alloy it also counts how the atoms share the space.", "Our own script averages the atoms' charges, and gives any maximum of the density on a bond between two like atoms of a non-metal or metalloid to those atoms.", "The remaining notes are on the crystal's structure and ground state.", "The gap in r²SCAN is typically 20 to 30% too narrow, by our tests."], "structure": {"cell": {"a": 5.671, "b": 5.784, "c": 9.856, "beta": 124.85}, "sites": [["La", "4e", 0.2377, 0.0435, 0.7488], ["Mg", "2a", 0, 0, 0], ["Zr", "2d", 0.5, 0, 0.5], ["O", "4e", 0.1548, 0.2035, 0.4498], ["O", "4e", 0.2432, 0.7061, 0.4471], ["O", "4e", 0.348, 0.0315, 0.2507]], "relaxed_in": "r²SCAN", "starting_structure": "a calculated one from the Alexandria database"}, "values": {"mean_charges_e": {"La": 2.13, "Mg": 1.76, "Zr": 2.59, "O": -1.44}, "mean_basin_volumes_Å3": {"La": 18.1, "Mg": 4.6, "Zr": 9.7, "O": 13.7}}, "ground_state": {"method": "r²SCAN", "program": "our DFT code", "energy_above_hull_meV_per_atom": 4, "magnetic_order": "none"}, "run_times": {"this_property": ["Our DFT code, r²SCAN single point with Bader charges (20 atoms, 150 k-points): 13 s on 16 vCPUs (AMD EPYC)."]}}